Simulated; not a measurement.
{"formula": "In2AsP", "space_group": "R3m", "property": "point defect", "of": {"defect": "C on P's site"}, "method": {"name": "r²SCAN+rVV10 supercell at one k-point, searched from several starting structures in PBEsol, corrected for its size, and set against HSE06's band edges", "program": "VASP 6.6.1, with our DFT code for the band edges and the permittivity, and pydefect 0.10.1 for the correction", "known_error": "Twenty-four acceptors' levels were 0.26 eV from measured ones on average, and mostly too deep; formation energies were 0.5 eV off for Schottky and Frenkel pairs, nearly all in halides, and a like calculation of neutral oxygen vacancies was 0.8 eV off."}, "notes": ["Only the nearest neighbours are listed, so longer bonds may be left out."], "caution": "Some of these results are doubtful; see the notes after them.", "values": {"host_band_gap_eV": 0.83, "stable_charges": [0, -1], "transition_levels": [{"charges": "0/-1", "above_valence_band_eV": 0.02, "below_conduction_band_eV": 0.81, "kind": "shallow acceptor"}], "formation_energy_with_fermi_level_at_valence_band_top_eV": {"0": 2.8, "-1": 2.83}, "formation_energy_with_fermi_level_in_mid_gap_eV": 2.41, "growth_for_these_energies": {"favours_the_defect": "most", "chemical_potentials_from_elements_at_0_K_eV": {"C": 0.0, "P": -0.7}, "in_equilibrium_with": ["the phases into which the crystal would decompose, in its place", "elemental C", "elemental In", "solid InAs from the Materials Project"]}}, "structure": {"cell": {"a": 4.23, "c": 20.728}, "sites": [["In", "3a", 0, 0, 0], ["In", "3a", 0, 0, 0.4955], ["As", "3a", 0, 0, 0.6224], ["P", "3a", 0, 0, 0.1231]], "relaxed_in": "r²SCAN+rVV10", "starting_structure": "a calculated one from the Alexandria database"}, "ground_state": {"method": "r²SCAN+rVV10", "program": "our DFT code", "energy_above_hull_meV_per_atom": 6, "magnetic_order": "none"}, "notes_on_the_results": {"notes": ["Charges from +1 to −1 were calculated, in a supercell of 48 atoms whose images lie 11.2 Å apart. There, at one mean-value k-point, away from Γ, VASP relaxed eight defect structures with PBEsol, and then, with r²SCAN+rVV10, the best at each charge that the defect held. A relaxation stops, often at its first step in the second functional, once it is predicted to gain under 4 meV more in the first or 8 meV in the second, and that gain is counted. One that runs out of steps may have up to 50 meV left. The size correction (after Kumagai and Oba) uses a static permittivity of 13.9 to 14.0 by axis. Across a direct gap of only 0.54 eV that permittivity may be too large, and so the correction too small.", "Aligned by the mean electrostatic potential, HSE06's valence-band top lies 0.18 eV below r²SCAN+rVV10's, and its conduction-band bottom 0.14 eV above r²SCAN+rVV10's, whose gap is 0.52 eV with the supercell's settings. Unless it is said below, a deep level stays put while those edges move, so its depth changes by that edge's shift.", "The level (0/−1) is shallow: no deeper state of its hole was found by a search that began in PBEsol, and a hydrogen-like model with a calculated band mass of 0.33 free-electron masses binds it by roughly 0.023 eV.", "At a charge of −1, it has 4 In at 2.24 Å, where P had 4 In at 2.57 Å.", "These energies put the crystal 6 meV per atom above its competing phases of other formulas, which is within the functional's error, so it is taken as level with them, which narrows the chemical potentials' range or fixes them.", "With the Fermi level at the valence-band top, the formation energy is 4.41 eV at a charge of +1. By these runs that charge is never stable, and in a larger cell the defect may not keep it.", "Another form of this crystal is 4 meV per atom lower, so this one may be unstable to a distortion that this supercell can't hold.", "The remaining notes are on the crystal's structure and ground state.", "At its size, the gap in r²SCAN+rVV10 is typically 20 to 40% too narrow, by our tests, and can be under half the real one."]}, "run_times": {"this_property": ["Our DFT code, r²SCAN single point, 2 runs (4 atoms): 6 s (108 k-points) and 7 s (392 k-points) on 4 vCPUs (AMD EPYC).", "Our DFT code, r²SCAN single point with band energies, 5 runs (4 atoms): from 6 s (242 k-points, bands at 19 k-points) to 13 s (242 k-points, bands at 150 k-points) on 4 vCPUs (AMD EPYC), summing to 38 s.", "Our DFT code, HSE06 single point with band energies (4 atoms, 196 k-points, bands at 2 k-points): 26 s on 16 vCPUs (AMD EPYC).", "Our DFT code, r²SCAN DFPT Γ-point phonons, permittivity and Born charges with their ground state (4 atoms, 392 k-points, further k-points of its own for the field's response): 47 s on 16 vCPUs (AMD EPYC).", "pydefect, finite-size charge corrections, 7 runs: 2 s each on 4 vCPUs (AMD EPYC), summing to 14 s.", "Its runs, timed or not, include those on the perfect crystal, and any on an element, but not those behind its hull of competing phases."]}}